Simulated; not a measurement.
{"subject": "Diffusion of one Ni adatom on bare α-Al₂O₃(0001)", "series": ["Adatoms on bare α-Al₂O₃(0001), in which the adatom changes", "Ni adatoms on bare faces of compounds and semiconductors, in which the substrate changes"], "substrate": "The cell has Al₅₆O₈₄ and one adatom, in 12.58 × 12.58 Å at 120°, and is 22.3 Å high. The slab was cut from the bulk crystal, with 4 Al–O₃–Al layers, of which the lowest is held. Its back is bare. Its lattice constants are r²SCAN+rVV10's. The clean slab was relaxed in each semilocal method, also from one random shake, which found nothing lower by over 0.02 eV.", "method": {"r²SCAN+rVV10": "Plane-wave PAW in the DFT code, with a cutoff of 570 eV (the middle of a smooth one), 2 × 2 k-points centred on Γ, Gaussian smearing of 0.01 eV extrapolated to zero, and a dipole correction. Spin is collinear, with a free moment. Each site and saddle is converged to 0.03 eV/Å on DFT's own forces, and each saddle's DFT curvature along its path is negative or nearly zero, unless a doubt says otherwise. Forces had an SCF tolerance of 1e-6 eV an atom, which is looser than the default. Each energy had the default, and the program's search for lower electronic states.", "rev-vdW-DF2": "Converged in the same way in the same cell, with a cutoff of 510 eV. r²SCAN+rVV10's points didn't give its barriers, so it had a search of its own, from those paths.", "PBEsol": "Converged in the same way in the same cell, with a cutoff of 510 eV. r²SCAN+rVV10's points didn't give its barriers, so it had a search of its own, from those paths.", "HSE06+D3(BJ)": "Single points on r²SCAN+rVV10's structures, at 510 eV, with the search for lower electronic states. D3 has its published weights, under which its coefficients can jump along a path, so the barriers are HSE06's without it. Only each route's highest saddle was repeated.", "search": "The learned potential PET-OMat-S v1.0.0 and then PET-MAD-S v1.6.0, corrected to this case's 102 r²SCAN+rVV10 points, proposed the structures. From 11 unlike places it found 2 sites and traced 5 paths between sites. Exchange with the surface's atoms isn't covered. Every energy here is DFT's, but which sites a saddle joins, and the stability of each point in other directions, rest on that corrected potential. One more round let routes stop at minima beneath the surface that lie above the lowest site, and gave no clearly lower route on the corrected potential.", "left_out": "The energies have no zero-point or thermal part, and no spin–orbit coupling. The cell is neutral, and the surface has no defects but those named."}, "known_errors": ["Against 87 measured barriers on flat faces, mostly of metals, r²SCAN+rVV10's median error is 26% (0.08 eV), more often too high than too low, which misses our mark of 20%. Between cases that share an adatom or a substrate and differ by over 0.1 eV, it has the right order in 169 of 186 pairs, with a mean error of 47% of the mean difference. The measurements have errors too, and those of different laboratories sometimes differ severalfold. Only 9 of them aren't on metals (Ge(001), Si(001), TiO2(110), graphene), and there the median error is 31% (0.09 eV), or 26% in PBEsol.", "Against 26 measured adsorption energies of metal atoms, nearly all on metals, r²SCAN+rVV10's median error is 26% (0.53 eV; always guessing the measured median gives 15%), and it binds too strongly in 21. That misses our mark of 10%.", "A harder search from other starts, begun on another potential, was made for 19 random cases of this sort (4 slower ones, on the less symmetric faces above all, had not ended, and may do worse). It changed 1 of 18 barriers by over 0.03 eV (+0.12 eV), and 3 more had a value in only one of the searches. Rearranged structures are only met by chance, and it met one over 0.1 eV below the usual search's lowest in 4 of those cases. In one its lowest site was 0.1 eV (3%) lower.", "Thicker or wider slabs of this sort weren't tried with an adatom."], "meanings": "An adsorption energy is from the clean slab and the free atom, and is negative where the atom binds. A barrier for hopping is the highest saddle on the lowest route that was found from the adatom's lowest site to a copy of it, less that site's energy. A structure counts as rearranged, and not as a site, if an atom of the slab has left its place, or if the adatom lies over 2 Å below where it would touch the slab from above (by covalent radii).", "doubts": ["Some of these results are doubtful; see the notes after them."], "energies_eV": {"barrier for hopping, in the easiest direction": {"r²SCAN+rVV10": 0.433, "rev-vdW-DF2": 0.393, "PBEsol": 0.389, "HSE06": 0.332}, "adsorption energy": {"r²SCAN+rVV10": -2.034, "rev-vdW-DF2": -1.794, "PBEsol": -1.995, "HSE06+D3(BJ)": -1.736}}, "agreement_between_methods": ["The barrier for hopping spans 0.101 eV among these 4 methods, or 26% of their mean size.", "The adsorption energy spans 0.298 eV among these 4 methods, or 16% of their mean size.", "They agree on the sign of each energy that more than one of them gives."], "rates_per_second": {"about": "At 25, 100, 250 and 400 °C, for crossing one copy of that saddle from the site that its barrier counts from, by transition-state theory with no tunnelling or recrossing. Every method takes r²SCAN+rVV10's prefactors, which treat the adatom alone, on a held slab, as a quantum harmonic oscillator. The prefactors haven't been checked against measurements, and an error of 0.1 eV in a barrier changes a rate 49-fold at 25 °C and 5.6-fold at 400 °C.", "hopping, in the easiest direction": {"prefactor": "4.6e12, 4.6e12, 4.6e12, 4.6e12 (from vibrations of 3.3, 4.7 and 6.6 THz at the site, and 3.4 and 6.5 THz across the saddle)", "r²SCAN+rVV10": "2.2e5, 6.5e6, 3.1e8, 2.6e9", "rev-vdW-DF2": "1.1e6, 2.3e7, 7.5e8, 5.2e9", "PBEsol": "1.2e6, 2.6e7, 8.2e8, 5.6e9", "HSE06": "1.1e7, 1.5e8, 2.9e9, 1.5e10", "fastest_over_slowest": "51, 23, 9.4, 5.7"}}, "routes_in_r²SCAN+rVV10": {"barrier for hopping, in the easiest direction": "Routes of this height span the whole plane. On the corrected potential one of them has 3 moves, of 1.7, 2.4 and 1.2 Å, and advances by (3.6, 3.1) Å."}, "sites_and_saddles_in_r²SCAN+rVV10": {"lowest site": {"nearest_neighbours_A": "1 O at 2.00, 1 O at 2.07, 1 Al at 2.35", "height_over_the_clean_slab's_outermost_atom_A": 1.43, "most_displaced_atom_of_the_slab": "Al, by 0.42 Å", "adatom's_Bader_charge_e": 0.06, "adatom's_Hirshfeld_moment_muB": 1.73, "cell's_moment_muB": 2.0, "highest_filled_and_lowest_empty_level_at_the_sampled_k_points_from_the_vacuum_eV": {"r²SCAN+rVV10": [-4.33, -2.8], "HSE06+D3(BJ)": [-4.39, -2.21]}, "atoms_around_the_adatom_A": "Ni 0.00 0.00 0.00; O 0.27 1.09 -1.66; O -0.62 -1.28 -1.50; Al -1.30 1.68 -1.01; O 1.91 -0.92 -1.57; Al 0.54 -0.36 -2.84; O -2.55 0.66 -1.63; Al -0.37 -2.98 -1.52; Al -2.17 -0.86 -2.44; Al 3.24 0.13 -1.44; Al 1.42 2.22 -2.46; O 2.94 1.78 -1.58; O -1.04 0.04 -3.75; O -1.53 3.30 -1.56; O 1.21 -3.56 -1.58; O -3.27 -2.00 -1.57; O 1.04 3.72 -1.56; Al 2.34 -2.46 -2.43; O 1.73 0.76 -3.74"}, "saddle of the hop": {"energy_over_the_lowest_site_eV": 0.433, "nearest_neighbours_A": "1 O at 1.98, 1 Al at 2.35", "height_over_the_clean_slab's_outermost_atom_A": 1.74, "most_displaced_atom_of_the_slab": "Al, by 0.37 Å", "adatom's_Bader_charge_e": 0.01, "adatom's_Hirshfeld_moment_muB": 1.85, "cell's_moment_muB": 2.0, "highest_filled_and_lowest_empty_level_at_the_sampled_k_points_from_the_vacuum_eV": {"r²SCAN+rVV10": [-4.75, -3.67], "HSE06+D3(BJ)": [-4.78, -2.61]}, "adatom's_rough_share_of_the_motion_along_the_path": 0.96, "atoms_around_the_adatom_A": "Ni 0.00 0.00 0.00; O -0.30 -0.44 -1.91; Al -1.90 0.15 -1.38; O 0.45 2.13 -1.84; Al 0.85 0.65 -2.81; O 2.34 0.22 -1.88; O -2.13 1.76 -1.91; O 1.34 -2.49 -1.89; Al 2.66 -1.44 -1.81; Al -0.06 -1.96 -3.06; O -1.22 -2.88 -1.88; O -3.13 -0.92 -1.89; Al 1.74 3.23 -1.75; Al -0.96 2.69 -3.02"}, "other site 1": {"energy_over_the_lowest_site_eV": 0.327, "nearest_neighbours_A": "1 O at 2.08, 1 O at 2.13, 1 Al at 2.33, 1 Al at 2.75", "height_over_the_clean_slab's_outermost_atom_A": 1.54, "most_displaced_atom_of_the_slab": "Al, by 0.40 Å", "adatom's_Bader_charge_e": 0.03, "adatom's_Hirshfeld_moment_muB": 1.74, "cell's_moment_muB": 2.0, "highest_filled_and_lowest_empty_level_at_the_sampled_k_points_from_the_vacuum_eV": {"r²SCAN+rVV10": [-4.43, -2.86]}, "atoms_around_the_adatom_A": "Ni 0.00 0.00 0.00; O -0.81 0.88 -1.71; O 1.00 -1.03 -1.58; Al 0.48 1.97 -1.14; Al -0.47 -0.64 -2.63; O -1.57 -1.73 -1.69; O 1.99 1.38 -1.75; Al 1.33 -2.71 -1.57; Al 2.23 -0.08 -2.84; Al -3.16 -1.17 -1.54; O -3.42 0.49 -1.69; Al -2.25 1.44 -2.83; O 0.66 0.30 -3.85; O 0.17 3.57 -1.67; O 3.61 -0.67 -1.68; O 0.04 -3.78 -1.68; O -2.47 2.90 -1.67"}}, "in_the_other_searches": {"rev-vdW-DF2": {"lowest site": {"nearest_neighbours_A": "1 O at 1.85, 1 Al at 2.30", "size_of_the_adatom's_moment_muB": 0.08}, "saddle of the easiest hop": {"nearest_neighbours_A": "1 O at 2.02, 1 Al at 2.38", "size_of_the_adatom's_moment_muB": 0.15}}, "PBEsol": {"lowest site": {"nearest_neighbours_A": "1 O at 2.00, 1 O at 2.01, 1 Al at 2.33", "size_of_the_adatom's_moment_muB": 1.56}, "saddle of the easiest hop": {"nearest_neighbours_A": "1 O at 1.97, 1 Al at 2.35", "size_of_the_adatom's_moment_muB": 1.61}}}, "clean_surface": {"band_edges_on_a_Γ_centred_3x3_mesh_from_the_vacuum_eV": {"r²SCAN+rVV10": [-6.64, -1.28], "HSE06+D3(BJ)": [-7.36, -1.19]}, "the_same_at_the_k_points_of_the_adatom's_runs,_which_can_miss_the_edges": {"r²SCAN+rVV10": [-6.65, -1.28], "HSE06+D3(BJ)": [-7.36, -1.19]}}, "free_atom": {"moment_muB": {"r²SCAN+rVV10": 2.0, "rev-vdW-DF2": 2.0, "PBEsol": 2.0, "HSE06+D3(BJ)": 2.0}}, "notes_on_the_results": {"doubts": ["For the free atom, the program warned in rev-vdW-DF2 that it couldn't confirm the electronic state as the lowest.", "The methods give the adatom unlike spins at its lowest site, with 1.7 μB in r²SCAN+rVV10, 0.1 μB in rev-vdW-DF2, 1.6 μB in PBEsol and 1.7 μB in HSE06+D3(BJ)."]}, "run_times": ["r²SCAN+rVV10 relaxation of a clean slab (140 atoms): 122 s on 16 vCPUs (AMD EPYC).", "search for sites and paths on the learned potential PET-OMat-S v1.0.0 (141 atoms): 531 s on 16 vCPUs (AMD EPYC).", "r²SCAN+rVV10 single points that steer the search in the DFT code, 24 runs (141 atoms): 140 to 1,159 s each on 16 vCPUs (AMD EPYC, AMD EPYC 9755, Intel Xeon, Intel Xeon 6975P-C, Intel Xeon Platinum 8488C).", "search for sites and paths on the learned potential PET-OMat-S v1.0.0, corrected to the DFT points so far (141 atoms): 11,594 s on 16 vCPUs (AMD EPYC).", "search for sites and paths on the learned potential PET-MAD-S v1.6.0, corrected to the DFT points so far, 13 runs (141 atoms): 158 to 19,996 s each on 16 vCPUs (AMD EPYC, Intel Xeon).", "r²SCAN+rVV10 points that settle a minimum, and its search for lower states, in the DFT code (141 atoms): 1,529 s on 16 vCPUs (Intel Xeon).", "r²SCAN+rVV10 points that settle a saddle, and its search for lower states, in the DFT code, 6 runs (141 atoms): 419 to 6,704 s each on 16 vCPUs (AMD EPYC, Intel Xeon).", "r²SCAN+rVV10 points that settle a saddle, and its search for lower states, in the DFT code (141 atoms): 123 s on one H100.", "r²SCAN+rVV10 points that settle a minimum, and its search for lower states, in the DFT code (141 atoms): 38 s on one H100.", "r²SCAN+rVV10 single point of a clean slab, with the search for lower states, in the DFT code (140 atoms): 86 s on 16 vCPUs (AMD EPYC).", "r²SCAN+rVV10 states of a free atom in the DFT code (1 atoms): 123 s on 8 vCPUs (AMD EPYC).", "r²SCAN+rVV10 single point of a clean slab, for its band edges, in the DFT code (140 atoms): 7 s on one H200.", "r²SCAN+rVV10 single points for the adatom's vibrations in the DFT code, 2 runs (141 atoms): 27 to 52 s each on one H100.", "rev-vdW-DF2 relaxation of a clean slab, 2 runs (140 atoms): 38 to 156 s each on 16 vCPUs (AMD EPYC).", "rev-vdW-DF2 single point of a clean slab, with the search for lower states, in the DFT code (140 atoms): 111 s on 16 vCPUs (AMD EPYC).", "rev-vdW-DF2 states of a free atom in the DFT code (1 atoms): 324 s on 8 vCPUs (AMD EPYC).", "rev-vdW-DF2 points that settle a minimum, and its search for lower states, in the DFT code, 3 runs (141 atoms): 39 to 72 s each on one H100.", "rev-vdW-DF2 points that settle a saddle, and its search for lower states, in the DFT code, 6 runs (141 atoms): 54 to 169 s each on one H100.", "rev-vdW-DF2 single points that steer the search in the DFT code, 9 runs (141 atoms): 14 to 32 s each on one H100.", "PBEsol relaxation of a clean slab, 2 runs (140 atoms): 20 to 128 s each on 16 vCPUs (AMD EPYC).", "PBEsol single point of a clean slab, with the search for lower states, in the DFT code (140 atoms): 84 s on 16 vCPUs (AMD EPYC).", "PBEsol states of a free atom in the DFT code (1 atoms): 27 s on 8 vCPUs (AMD EPYC).", "PBEsol points that settle a minimum, and its search for lower states, in the DFT code, 2 runs (141 atoms): 67 to 78 s each on one H100.", "PBEsol points that settle a saddle, and its search for lower states, in the DFT code, 2 runs (141 atoms): 62 to 69 s each on one H100.", "search for sites and paths on the learned potential PET-OMAD-S v1.0.0, corrected to the DFT points so far (141 atoms): 8,353 s on 16 vCPUs (AMD EPYC).", "PBEsol single points that steer the search in the DFT code, 14 runs (141 atoms): 13 to 26 s each on one H100.", "HSE06+D3(BJ) single point of a clean slab, with the search for lower states, in the DFT code (140 atoms): 36 s on one H200.", "HSE06+D3(BJ) states of a free atom in the DFT code (1 atoms): 253 s on 8 vCPUs (AMD EPYC).", "HSE06+D3(BJ) single point of a clean slab, for its band edges, in the DFT code (140 atoms): 9 s on one H200.", "HSE06+D3(BJ) single points, with the search for lower states, in the DFT code (141 atoms): 121 s on one H100."]}